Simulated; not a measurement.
{"formula": "NaBiWO4(SeO4)", "space_group": "I-4", "property": "elastic stiffness", "method": {"name": "r²SCAN, from the stresses under strains of about 1% with the atoms relaxed, at 0 K", "program": "dft", "known_error": "In our tests of r²SCAN on semiconductors and insulators without moments, the bulk modulus was typically 6% from the measured one (167 crystals), and the shear modulus 4%, mostly too high (57)."}, "notes": ["The constants are the independent ones, in Voigt's notation, with x along a and y in the plane of a and b.", "The first three moduli are a polycrystal's, as Hill's means of Reuss's and Voigt's bounds, and they give the sound speeds and the Debye temperature. The hydrostatic bulk modulus is a single crystal's, in the limit of zero pressure. The minimum conductivity is Cahill's estimate of what vibrations alone would carry in the same solid fully disordered, at high temperature, and isn't the crystal's.", "An elastically stable crystal can still have unstable vibrations.", "The values leave out spin–orbit coupling.", "The remaining notes are on the crystal's structure and ground state.", "With spin–orbit coupling a gap in r²SCAN is usually too narrow, so it needn't be nearer the real one than the gap without."], "structure": {"cell": {"a": 5.202, "c": 11.557}, "sites": [["Na", "2a", 0, 0, 0], ["Bi", "2c", 0, 0.5, 0.25], ["W", "2b", 0, 0, 0.5], ["Se", "2d", 0, 0.5, 0.75], ["O", "8g", 0.1345, 0.2542, 0.4154], ["O", "8g", 0.1457, 0.7211, 0.8293]], "relaxed_in": "r²SCAN", "starting_structure": "a calculated one from the Open Quantum Materials Database"}, "values": {"bulk_modulus_GPa": 81.2, "shear_modulus_GPa": 32.9, "young_modulus_GPa": 87.1, "poisson_ratio": 0.32, "elastically_stable": true, "elastic_constants_GPa": {"C11": 130, "C12": 62.3, "C13": 54.8, "C33": 129, "C44": 29.8, "C66": 39.5, "C16": 14.1}, "density_g_per_cm3": 6.61, "hydrostatic_bulk_modulus_GPa": 81.2, "bulk_modulus_bounds_GPa": [81.2, 81.2], "shear_modulus_bounds_GPa": [31.7, 34.2], "universal_anisotropy_index": 0.4, "bulk_over_shear_modulus": 2.47, "young_moduli_along_x_y_z_GPa": [82.0, 82.0, 97.4], "linear_compressibilities_along_x_y_z_per_TPa": [3.96, 3.96, 4.4], "longitudinal_sound_speed_km_per_s": 4.35, "transverse_sound_speed_km_per_s": 2.23, "mean_sound_speed_km_per_s": 2.5, "debye_temperature_K": 316, "minimum_lattice_thermal_conductivity_W_per_m_K": 0.89}, "ground_state": {"method": "r²SCAN", "program": "dft", "energy_above_hull_meV_per_atom": 0, "magnetic_order": "none"}, "notes_on_the_results": {"notes": ["The remaining notes are on the crystal's structure and ground state.", "Without spin–orbit coupling, a wide gap in r²SCAN of an oxide of Bi is typically within about 10% of the measured edge of absorption."]}, "run_times": {"this_property": ["r²SCAN relaxation in a fixed cell for the elastic constants, 5 runs (12 atoms, 128 k-points): from 7 s (1 step) to 45 s (7 steps) on 16 vCPUs, summing to 1.9 min."]}}